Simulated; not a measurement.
{"property": "hyperfine couplings of a paramagnetic defect, as ESR and ENDOR would see them", "host": "silicon", "formula": "Si", "defect": "Au on a site of Si", "symbol": "Au_Si", "charge": 0, "spin_S": "1/2", "method": "Every coupling is calculated by DFT, and not measured, in the plane-wave PAW program VASP 6.6.1 (a patched build), with the tensors as in Szász, Hornos, Marsman and Gali (Phys. Rev. B 88, 075202). Each is under its method's name: the screened hybrid HSE06; DD-PBE0, an unscreened hybrid with a share of 1/ε∞ = 0.089 of exact exchange (with ε∞ from HSE06 in our DFT code); the meta-GGA r²SCAN; or the GGA PBEsol. With less exact exchange a trapped carrier tends to spread further. The cell has 216 sites, on r²SCAN's lattice from our DFT code, with the Γ point alone, a cutoff of 400 eV and the PAW files Au and Si_GW. The starting structure and the spin came from an earlier search over sites, shapes and spins, in r²SCAN and HSE06 in our DFT code. That state was first relaxed more tightly in HSE06 in that program. HSE06 relaxed it at that spin, aiming at forces under 0.05 eV/Å. Each method was then made self-consistent at that one structure and spin, from HSE06's orbitals. To show the one k-point's error, which is probably smaller in the hybrids, PBEsol was also run on a 2×2×2 Monkhorst–Pack mesh. The contact term includes VASP's perturbative term for the core's polarisation at Au, which VASP finds with a GGA's potential in every method. It leaves out the frozen core's polarisation at Si. No quadrupole coupling is given for Au, as the field gradient there depends too much on the PAW file or on spin–orbit coupling. The calculation is scalar-relativistic, with no spin–orbit coupling, and so has no g shift and no orbital term. It has no vibrations either. Nuclear spins, moments and abundances are from EasySpin's table, after Stone (IAEA INDC(NDS)-0658 and 0650).", "lab_check": "For transition-metal guests' own nuclei, the method missed its check against 28 measured couplings: HSE06's median error in a coupling's size was 39%, with 8 within 30%. DD-PBE0's was 39%, r²SCAN's 51% and PBEsol's 48%. Even the 16 d³ and d⁵ ions of V to Fe, which have little orbital moment, were all too small in size in HSE06, by 30 to 57%. The 5 d⁷ and d⁸ ions of Co, Ni and Cu, whose orbital term is left out, were all too large, by 15 to 216%. For nuclei other than transition-metal guests' own, the method passed its check against 73 measured couplings of 45 centres: HSE06's median error in a coupling's size was 7%, with 65 within 30%. DD-PBE0's was 7%, r²SCAN's 10% and PBEsol's 19%. HSE06's median error in 16 measured quadrupole couplings' sizes was 8%, and 58 of 71 centres had the point group of their source's model. Signs weren't checked, and many of the measured values were read from abstracts or from others' tables. Another 8 measured centres have no finished calculation.", "known_error": "In tests in HSE06 on a few centres, the largest coupling of the atom with the most spin changed by up to 7% in a cell twice as large (5 centres, in SiC, AlN, Si₃N₄ and HfO₂), by up to 3% with a higher cutoff and finer grids (9 centres), and by under 1% when relaxed further (10). In the first two of those tests, weaker couplings changed by up to 11% and 6%. All of those were at the Γ point. For five more centres in smaller cells of InGaZnO₄, In₂O₃ and ZnO, three of them at a mean-value point, the higher cutoff and finer grids changed none by over 4%. In narrower gaps the spin reaches further, and the errors are larger: for Se⁺ in Si, in PBEsol, 512 sites on a mesh changed the nearest Si's coupling by about 20%, and a weaker one by over a factor of two. Each PAW file was tested on a few small radicals or free ions, against all-electron X2C in PySCF in the same functional, with the coupling's operator by our own code. Each isotope below has VASP's error in a for the worst test with s-like spin, and for the worst with pure p or d spin, whose a comes from polarisation alone, where there was such a test. Those errors are percentages of the all-electron HSE06 value, and a positive one lies on the side away from zero. With p or d spin, much of r²SCAN's and PBEsol's difference from HSE06 in a is this error in the core's treatment, so b and the atoms' spins compare the functionals more fairly. The field gradients weren't tested in that way. Quadrupole couplings of B, Zn, Ga, Ge and In may be somewhat off. Searching 61 defects again, with three times the random moves, found a lower state at 7 of their 183 stable charges (4%).", "definitions": "Couplings are for H = S·A·I, with the state's whole spin S, and include the sign of the isotope's magnetic moment. The isotropic part a is the contact term. The axial part b is half of the dipolar principal value of largest size, so an axial tensor has a + 2b along its axis and a − b across it. At g = 2, 28.0 MHz splits a line by 1 mT. Vzz is the electric field gradient's principal value of largest size, and η is |Vxx − Vyy|/|Vzz|. In the methods other than HSE06, b and Vzz are from the principal values whose axes lie nearest to HSE06's. An atom's spin is the net spin, in electrons, of all the space that is nearer to it than to any other atom, so a vacancy's is shared among its neighbours. The parts by angular momentum are those within its PAW sphere, which misses much of a diffuse orbital and can take in some of a neighbour's. Places are in Å from the defect's middle. They and the axes are in the Cartesian frame of the primitive cell below. A small v is a vacancy.", "notes": ["The search's lowest state in HSE06 was a quartet. The distorted doublet just above it is given by our choice, since a hybrid can favour a high spin too much.", "Another state, with S = 3/2, was relaxed too, and in HSE06 lies 0.08 eV below this one, which is too close to tell which is the ground state.", "Spin lies in the d shell of Au. Except in high-spin d⁵ and octahedral d³, the missing orbital term can change its couplings by up to a factor of three, or even their sign."], "structure_in_HSE06": {"in_words": "One Au lies on a 4-fold site of Si, with 4 Si at 2.39 to 2.44 Å.", "atoms_as_element_x_y_z_spin": ["Au 0.00 0.00 0.00 0.17", "Si -1.51 -1.18 1.44 0.03", "Si 1.51 -1.17 -1.44 0.03", "Si 1.45 1.40 1.38 0.17", "Si -1.44 1.40 -1.38 0.17"]}, "spin_on_all_atoms_by_element": {"HSE06": {"Au": 0.17, "Si": 0.83}, "DD-PBE0": {"Au": 0.16, "Si": 0.84}, "r²SCAN": {"Au": 0.16, "Si": 0.84}, "PBEsol": {"Au": 0.14, "Si": 0.86}, "PBEsol on the mesh": {"Au": 0.14, "Si": 0.85}}, "isotopes": {"¹⁹⁷Au": {"I": "3/2", "γ/2π_MHz/T": 0.741, "Q_barn": 0.547, "natural_abundance_percent": 100.0, "tests_on_radicals": {"with pure d spin": {"all_electron_a_in_HSE06_MHz": -179, "VASP's_error_percent": {"HSE06": -9, "PBEsol": 14}}, "with s-like spin": {"all_electron_a_in_HSE06_MHz": 2786, "VASP's_error_percent": {"HSE06": 5, "r²SCAN": 8, "PBEsol": 12}}, "VASP's_error_in_b_in_HSE06_percent": 25}}, "²⁹Si": {"I": "1/2", "γ/2π_MHz/T": -8.465, "natural_abundance_percent": 4.6832, "tests_on_radicals": {"with s-like spin": {"all_electron_a_in_HSE06_MHz": -416, "VASP's_error_percent": {"HSE06": 1, "r²SCAN": -5, "PBEsol": 2}}, "with pure p spin": {"all_electron_a_in_HSE06_MHz": -145, "VASP's_error_percent": {"HSE06": 3, "r²SCAN": -15, "PBEsol": 8}}, "VASP's_error_in_b_in_HSE06_percent": -1}}}, "about_the_shells": "No symmetry was imposed on the runs. The approximate point group has those of the crystal's operations that keep the nearby atoms within 0.07 Å (0.2 Å in a flexible network, if its bonds match), and the main spins and their couplings within 15%, in HSE06 or on a mesh if one was run. Spins and tensors are averaged over it, since the supercell and its k-point often have less symmetry than the defect. Where they split like nuclei by more than that, the group found is too low. A shell is the nuclei of one element that lie about as far from the defect's middle and whose principal values match within about 5% of the largest, by symmetry or by chance. Its values are their mean, and its place, neighbours and axis are those of one of them. Only the defect's own atoms, those with the most spin and the most strongly coupled are given, and none that lies nearly as close to the defect's image in the next cell. The values are for one frozen structure, whose spin can be gathered on fewer atoms than ESR finds. A real centre that hops or tunnels between like distortions shows their average, and one on another of the host's sites may differ.", "approximate_point_group": "C2", "shells": [{"nucleus": "¹⁹⁷Au", "count": 1, "role": "the defect's own and the one with the most spin in HSE06", "place_Å": "0.00 0.00 0.00", "neighbours": "4 Si at 2.39 to 2.44 Å", "spin_on_each_atom": {"HSE06": 0.17, "DD-PBE0": 0.158, "r²SCAN": 0.162, "PBEsol": 0.141, "PBEsol on the mesh": 0.144}, "spin_in_its_sphere_in_HSE06": {"s": -0.004, "p": 0.082, "d": 0.035}, "isotropic_a_MHz": {"HSE06": -46.0, "DD-PBE0": -32.2, "r²SCAN": -47.3, "PBEsol": -15.8, "PBEsol on the mesh": -16.3}, "core's_part_of_a_in_HSE06_MHz": -3.88, "axial_b_MHz": {"HSE06": 16.8, "DD-PBE0": 14.9, "r²SCAN": 15.3, "PBEsol": 12.7, "PBEsol on the mesh": 10.5}, "principal_values_in_HSE06_MHz": [-66.8, -58.8, -12.4], "axis_of_b_in_HSE06": "0.50 0.00 0.87"}, {"nucleus": "²⁹Si", "count": 2, "place_Å": "-1.44 1.40 -1.38", "from_the_nearest_atom_with_the_most_spin_Å": 2.44, "neighbours": "3 Si at 2.33 to 2.37 Å and 1 Au at 2.44 Å", "spin_on_each_atom": {"HSE06": 0.17, "DD-PBE0": 0.148, "r²SCAN": 0.158, "PBEsol": 0.124, "PBEsol on the mesh": 0.111}, "spin_in_its_sphere_in_HSE06": {"s": 0.009, "p": 0.064, "d": 0.002}, "isotropic_a_MHz": {"HSE06": -72.4, "DD-PBE0": -60.4, "r²SCAN": -73.9, "PBEsol": -50.1, "PBEsol on the mesh": -48.6}, "axial_b_MHz": {"HSE06": -21.0, "DD-PBE0": -18.3, "r²SCAN": -19.4, "PBEsol": -15.2, "PBEsol on the mesh": -12.9}, "principal_values_in_HSE06_MHz": [-114, -52.3, -50.3], "axis_of_b_in_HSE06": "0.56 -0.51 0.65"}, {"nucleus": "²⁹Si", "count": 2, "place_Å": "4.11 1.46 4.10", "from_the_nearest_atom_with_the_most_spin_Å": 5.99, "neighbours": "4 Si at 2.35 to 2.36 Å", "spin_on_each_atom": {"HSE06": 0.029, "DD-PBE0": 0.028, "r²SCAN": 0.029, "PBEsol": 0.027, "PBEsol on the mesh": 0.023}, "spin_in_its_sphere_in_HSE06": {"s": 0.002, "p": 0.012, "d": 0.001}, "isotropic_a_MHz": {"HSE06": -17.1, "DD-PBE0": -16.0, "r²SCAN": -20.4, "PBEsol": -17.1, "PBEsol on the mesh": -15.2}, "axial_b_MHz": {"HSE06": -4.03, "DD-PBE0": -3.89, "r²SCAN": -4.03, "PBEsol": -3.63, "PBEsol on the mesh": -2.91}, "principal_values_in_HSE06_MHz": [-25.1, -13.3, -12.8], "axis_of_b_in_HSE06": "0.61 0.47 0.64"}, {"nucleus": "²⁹Si", "count": 2, "place_Å": "0.03 -2.56 -2.69", "from_the_nearest_atom_with_the_most_spin_Å": 3.72, "neighbours": "4 Si at 2.36 to 2.38 Å", "spin_on_each_atom": {"HSE06": 0.023, "DD-PBE0": 0.023, "r²SCAN": 0.022, "PBEsol": 0.022, "PBEsol on the mesh": 0.021}, "spin_in_its_sphere_in_HSE06": {"s": 0.002, "p": 0.008, "d": 0.001}, "isotropic_a_MHz": {"HSE06": -15.0, "DD-PBE0": -13.3, "r²SCAN": -16.0, "PBEsol": -12.0, "PBEsol on the mesh": -13.8}, "axial_b_MHz": {"HSE06": -2.81, "DD-PBE0": -2.71, "r²SCAN": -2.74, "PBEsol": -2.47, "PBEsol on the mesh": -2.07}, "principal_values_in_HSE06_MHz": [-20.6, -12.5, -11.9], "axis_of_b_in_HSE06": "0.60 0.53 0.60"}, {"nucleus": "²⁹Si", "count": 2, "place_Å": "-1.35 4.15 -4.06", "from_the_nearest_atom_with_the_most_spin_Å": 5.97, "neighbours": "4 Si at 2.36 to 2.38 Å", "spin_on_each_atom": {"HSE06": 0.019, "DD-PBE0": 0.018, "r²SCAN": 0.019, "PBEsol": 0.018, "PBEsol on the mesh": 0.017}, "spin_in_its_sphere_in_HSE06": {"s": 0.002, "p": 0.007}, "isotropic_a_MHz": {"HSE06": -12.5, "DD-PBE0": -11.8, "r²SCAN": -14.5, "PBEsol": -11.7, "PBEsol on the mesh": -14.2}, "axial_b_MHz": {"HSE06": -2.61, "DD-PBE0": -2.58, "r²SCAN": -2.62, "PBEsol": -2.48, "PBEsol on the mesh": -2.03}, "principal_values_in_HSE06_MHz": [-17.8, -10.1, -9.78], "axis_of_b_in_HSE06": "0.55 -0.55 0.63"}, {"nucleus": "²⁹Si", "count": 2, "place_Å": "-2.77 0.07 -2.76", "from_the_nearest_atom_with_the_most_spin_Å": 3.91, "neighbours": "4 Si at 2.33 to 2.36 Å", "spin_on_each_atom": {"HSE06": 0.033, "DD-PBE0": 0.032, "r²SCAN": 0.03, "PBEsol": 0.03, "PBEsol on the mesh": 0.026}, "spin_in_its_sphere_in_HSE06": {"s": 0.001, "p": 0.009, "d": 0.003}, "isotropic_a_MHz": {"HSE06": -9.11, "DD-PBE0": -8.47, "r²SCAN": -11.8, "PBEsol": -8.73, "PBEsol on the mesh": -9.23}, "axial_b_MHz": {"HSE06": -3.68, "DD-PBE0": -3.49, "r²SCAN": -3.45, "PBEsol": -3.14, "PBEsol on the mesh": -2.69}, "principal_values_in_HSE06_MHz": [-16.5, -6.04, -4.81], "axis_of_b_in_HSE06": "0.63 0.36 0.69"}, {"nucleus": "²⁹Si", "count": 2, "place_Å": "-1.36 -3.97 4.07", "from_the_nearest_atom_with_the_most_spin_Å": 5.85, "neighbours": "4 Si at 2.36 to 2.37 Å", "spin_on_each_atom": {"HSE06": 0.01, "DD-PBE0": 0.011, "r²SCAN": 0.011, "PBEsol": 0.011, "PBEsol on the mesh": 0.013}, "spin_in_its_sphere_in_HSE06": {"s": 0.001, "p": 0.004}, "isotropic_a_MHz": {"HSE06": -8.93, "DD-PBE0": -9.23, "r²SCAN": -10.6, "PBEsol": -10.8, "PBEsol on the mesh": -12.1}, "axial_b_MHz": {"HSE06": -1.29, "DD-PBE0": -1.36, "r²SCAN": -1.33, "PBEsol": -1.36, "PBEsol on the mesh": -1.46}, "principal_values_in_HSE06_MHz": [-11.5, -7.76, -7.52], "axis_of_b_in_HSE06": "-0.44 -0.58 0.69"}, {"nucleus": "²⁹Si", "count": 2, "place_Å": "-2.74 -2.60 0.02", "from_the_nearest_atom_with_the_most_spin_Å": 3.78, "neighbours": "4 Si at 2.35 to 2.36 Å", "spin_on_each_atom": {"HSE06": 0.01, "DD-PBE0": 0.01, "r²SCAN": 0.012, "PBEsol": 0.011, "PBEsol on the mesh": 0.01}, "spin_in_its_sphere_in_HSE06": {"s": 0.001, "p": 0.005}, "isotropic_a_MHz": {"HSE06": -6.93, "DD-PBE0": -6.15, "r²SCAN": -9.12, "PBEsol": -5.71, "PBEsol on the mesh": -5.5}, "axial_b_MHz": {"HSE06": -1.63, "DD-PBE0": -1.66, "r²SCAN": -1.84, "PBEsol": -1.68, "PBEsol on the mesh": -1.3}, "principal_values_in_HSE06_MHz": [-10.2, -5.38, -5.23], "axis_of_b_in_HSE06": "0.48 0.44 0.76"}], "agreement_between_methods": {"about": "Each is against HSE06. The overlap is 1 − Σ|s − s′|/Σ(|s| + |s′|) over all atoms, and is 1 where their spins are the same. The counts and the mean are over the shells above that have a principal value of 5 MHz or more in HSE06, and the mean is of the changes' sizes, in the principal value whose axis lies nearest to that of HSE06's largest.", "DD-PBE0": {"overlap_of_the_atoms'_spins": 0.94, "shells_with_the_same_sign_of_a": "8 of 8", "same_strongest_shell": true, "mean_change_in_the_largest_principal_value_percent": 10}, "r²SCAN": {"overlap_of_the_atoms'_spins": 0.95, "shells_with_the_same_sign_of_a": "8 of 8", "same_strongest_shell": true, "mean_change_in_the_largest_principal_value_percent": 11}, "PBEsol": {"overlap_of_the_atoms'_spins": 0.87, "shells_with_the_same_sign_of_a": "8 of 8", "same_strongest_shell": true, "mean_change_in_the_largest_principal_value_percent": 18}}, "host_crystal": {"space_group": "Fd-3m", "primitive_cell_Å": ["0.0000 2.7221 -2.7221", "-2.7221 -2.7221 0.0000", "0.0000 2.7221 2.7221"], "supercell_matrix": [[-3, -6, -3], [-3, 0, 3], [-3, 0, -3]], "nearest_image_Å": 16.3}, "run_times": ["a rough start in PBEsol or PBEsol+U, an HSE06 relaxation, and the couplings in HSE06 and then in the three other methods, and in PBEsol on a mesh, in VASP (216 atoms): 4,455 s on 32 vCPUs (AMD EPYC).", "a rough start in PBEsol or PBEsol+U and an HSE06 relaxation of the other state, in VASP (216 atoms): 1,084 s on 32 vCPUs (AMD EPYC)."]}